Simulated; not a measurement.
{"formula": "CrSnSe2", "space_group": "P1", "property": "band gap", "method": {"name": "HSE06, without phonons or spin–orbit coupling, but for the values that name the coupling", "program": "dft", "known_error": "In our tests on 44 magnetic insulators of 3d metals, HSE06 missed the measured gap, mostly an edge of absorption, by 0.7 eV on average, and was usually too wide."}, "notes": ["Whether the gap is direct is judged in the zone of the magnetic cell, which is twice as large as the crystal's primitive cell and folds its bands.", "HSE06 can open a false gap in a magnetic chalcogenide, pnictide or intermetallic compound of V, Cr, Fe, Co or Ni that is really a metal, or make a real gap far too wide: in one of our tests three times the measured one.", "That is with the moments along c, and is only an estimate, since a magnet's band edges may be other states in the two methods.", "The remaining notes are on the crystal's structure and ground state.", "r²SCAN can choose the wrong magnetic order, or give one to a crystal that really has none."], "caution": "The crystal's structure or ground state is in some doubt; see the notes after the results.", "structure": {"cell": {"a": 3.673, "b": 6.603, "c": 8.931, "alpha": 76.98, "beta": 78.25, "gamma": 73.91}, "sites": [["Cr", "1a", 0, 0, 0], ["Cr", "1a", 0.1145, 0.6026, 0.1653], ["Sn", "1a", 0.3087, 0.6487, 0.825], ["Sn", "1a", 0.6922, 0.1501, 0.4596], ["Se", "1a", 0.0412, 0.4525, 0.4612], ["Se", "1a", 0.4603, 0.8759, 0.2038], ["Se", "1a", 0.5813, 0.0361, 0.7984], ["Se", "1a", 0.7711, 0.389, 0.0631]], "relaxed_in": "r²SCAN", "starting_structure": "a calculated one from the Alexandria database"}, "values": {"band_gap_eV": 1.21, "gap_type": "indirect", "least_direct_gap_eV": 1.4, "band_gap_with_spin_orbit_eV": 1.19}, "ground_state": {"method": "r²SCAN", "program": "dft", "energy_above_hull_meV_per_atom": 117, "band_gap_eV": 0.68, "band_gap_with_spin_orbit_eV": 0.65, "magnetic_order": "antiferromagnetic"}, "notes_on_the_results": {"notes": ["The gap with spin–orbit coupling is HSE06's, less the 0.02 eV that the coupling takes from the gap in r²SCAN on this structure.", "The remaining notes are on the crystal's structure and ground state.", "The crystal's relaxation began in space group Cm with 8 atoms in the primitive cell, and didn't keep that symmetry."]}, "run_times": {"this_property": ["HSE06 single point with band energies (16 atoms, 24 k-points, bands at 10 k-points, spin-polarised): 2.0 min on 16 vCPUs (AMD EPYC)."]}}